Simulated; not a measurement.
{"formula": "Zr6FeNi", "space_group": "Amm2", "property": "magnetic moments under pressure", "method": {"name": "r²SCAN, from cells of slightly less and more volume with the shape and atoms relaxed, at 0 K", "program": "dft", "known_error": "In our tests of r²SCAN on three strongly magnetic metals, the net moment's fall with pressure was within 12% of the measured one in two of them, but three times too small in YFe₂, and in 29 crystals whose d ln m/d ln V was 1 or more, another meta-GGA found no magnetic order in half, and typically differed by a factor of two in the rest."}, "notes": ["The remaining notes are on the crystal's structure and ground state.", "r²SCAN puts the magnetic metals Cr, Fe and Co too low in energy beside many of their compounds, so one that has been made can seem unstable, most of all where that element is among its competing phases.", "r²SCAN can give a metal moments that are too large, or that the real one lacks, and can choose the wrong order."], "structure": {"cell": {"a": 9.015, "b": 3.268, "c": 10.903}, "sites": [["Zr", "2a", 0, 0, 0], ["Zr", "2b", 0.5, 0, 0.1533], ["Zr", "4c", 0.195, 0, 0.7111], ["Zr", "4c", 0.3043, 0, 0.4416], ["Fe", "2a", 0, 0, 0.3079], ["Ni", "2b", 0.5, 0, 0.8495]], "relaxed_in": "r²SCAN", "starting_structure": "a calculated one from the Open Quantum Materials Database"}, "values": {"log_moment_slope_with_log_volume": 3.17, "hydrostatic_bulk_modulus_GPa": 99.3}, "ground_state": {"method": "r²SCAN", "program": "dft", "energy_above_hull_meV_per_atom": 46, "magnetic_order": "antiferromagnetic"}, "notes_on_the_results": {"notes": ["With 2% less and more volume (steps of 0.02 in ln V), and the shape and atoms relaxed, in the same magnetic order, the pressure changes by +2.05 and −1.92 GPa, which is a bulk modulus of 99.3 GPa. Each 1% of volume changes a by 0.23%, b by 0.35% and c by 0.42%.", "The integral of the spin density's size, which is 0.46 μB per atom, changes by −6.60% when squeezed and by +6.08% when stretched, so d ln m/d ln V is 3.17."]}, "run_times": {"this_property": ["r²SCAN relaxation in a fixed cell, 6 runs (16 atoms, 264 k-points, spin-polarised): from 56 s (2 steps) to 2.3 min (4 steps) on 16 vCPUs (AMD EPYC), summing to 9.0 min."]}}